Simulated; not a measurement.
{"formula": "Y4NiSe3", "space_group": "Cmmm", "property": "electric field gradients and quadrupole couplings", "method": {"name": "r²SCAN", "program": "our DFT code", "known_error": "In our tests on 74 crystals, none a known magnet or with a U, 83 quadrupole couplings lay typically 10% from the measured ones, but small ones can be far off, and in four salts with nearly degenerate d orbitals Fe's Mössbauer splittings were mostly 1.6 to 3 times too large."}, "notes": ["The gradients are for atoms at rest. Vzz is the tensor's principal value of largest size. A coupling is the size of eQVzz/h, for the isotope's tabulated quadrupole moment Q (Stone, IAEA, INDC(NDS)-0833, 2021). A site's number counts its element's sites in the structure's order.", "The gradient at Ni is less sure than the known error says. In our repeats of gradients over 0.3 × 10²¹ V/m² that passed our other checks, our DFT code's and VASP's sizes differed by over a quarter at 17 of 48 sites of Ni and 12 of 44 of Ir, against 4% of all others.", "The gradients are those of the magnetic state, whose order, uneven filling of the orbitals or slight distortion can give a site a gradient or an asymmetry that the structure's symmetry forbids. Where it makes a site's atoms differ, the largest is given. An NQR line leaves out the hyperfine field of that order, which would split it."], "caution": "Some of these results are doubtful; see the notes after them.", "structure": {"cell": {"a": 8.337, "b": 11.545, "c": 3.959}, "sites": [["Y", "4g", 0.2724, 0, 0], ["Y", "4j", 0, 0.2635, 0.5], ["Ni", "2c", 0.5, 0, 0.5], ["Se", "2d", 0, 0, 0.5], ["Se", "4e", 0.25, 0.25, 0]], "relaxed_in": "r²SCAN", "starting_structure": "a calculated one from the Alexandria database"}, "values": {"sites": {"Y1": {"Vzz_1e21_V_per_m2": -1.69, "asymmetry": 0.97}, "Y2": {"Vzz_1e21_V_per_m2": -2.6, "asymmetry": 0.58}, "Ni": {"Vzz_1e21_V_per_m2": 2.33, "asymmetry": 0.49, "Vzz_axis": "along c", "isotope": "61Ni", "quadrupole_coupling_size_MHz": 9.13, "highest_NQR_line_MHz": 4.74}, "Se1": {"Vzz_1e21_V_per_m2": 3.17, "asymmetry": 0.59}, "Se2": {"Vzz_1e21_V_per_m2": 2.33, "asymmetry": 0.9}}}, "ground_state": {"method": "r²SCAN", "program": "our DFT code", "energy_above_hull_meV_per_atom": 45, "magnetic_order": "antiferromagnetic", "kind_of_order_is_decided_in_this_method": false}, "notes_on_the_results": {"notes": ["At Ni, a coarser mesh of k-points changes the gradient by 8%.", "By Löwdin's projections, Ni's d orbitals hold 8.87 electrons, and dxy + dx²−y² − (dxz + dyz)/2 − dz² is −0.02, with z along the axis of Vzz. These counts move charge from anions to cations, so they compare only between sites with like neighbours, and to about 0.03 electron. A positive imbalance makes Vzz more positive, but uneven p orbitals, which aren't counted, often outweigh it.", "At Y1, Y2, Se1 and Se2, a coarser mesh of k-points may change the gradient by up to a quarter, or by 0.04 × 10²¹ V/m² where it is small.", "Where the asymmetry is near 1, Vzz's sign and axis say little.", "The remaining notes are on the crystal's structure and ground state.", "The magnetic order is undecided, since the lowest states are too close to rank with confidence. Only some starts reach its moments, and DFT often gives such a metal moments that the real one lacks, so this one's may not be real."]}, "run_times": {"this_property": ["Our DFT code, r²SCAN single point with electric field gradients, 2 runs (16 atoms, spin-polarised): 47 s (216 k-points) and 77 s (480 k-points) on 16 vCPUs (AMD EPYC).", "Our DFT code, r²SCAN single point (16 atoms, 216 k-points, spin-polarised): 51 s on 16 vCPUs (AMD EPYC).", "Together these used 47 vCPU-minutes."]}}